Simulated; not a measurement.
{"formula": "SrYCuS3", "space_group": "Cmcm", "property": "elastic stiffness", "method": {"name": "r²SCAN, from the stresses under strains of about 1% with the atoms relaxed, at 0 K", "program": "dft", "known_error": "In our tests of r²SCAN on semiconductors and insulators without moments, the bulk modulus was typically 6% from the measured one (167 crystals), and the shear modulus 4%, mostly too high (57)."}, "notes": ["The constants are the independent ones, in Voigt's notation, with x along a and y in the plane of a and b.", "The remaining notes are on the crystal's structure and ground state.", "r²SCAN puts Cu's and Ag's filled d levels too high, so such a compound's gap is typically 0.6 to 1.1 eV too narrow, and can close."], "caution": "Some of these results are doubtful; see the notes after them.", "structure": {"cell": {"a": 3.935, "b": 13.002, "c": 10.223}, "sites": [["Sr", "4c", 0, 0.2515, 0.25], ["Y", "4a", 0, 0, 0], ["Cu", "4c", 0, 0.5276, 0.25], ["S", "4c", 0, 0.9245, 0.25], ["S", "8f", 0, 0.3638, 0.5701]], "relaxed_in": "r²SCAN", "starting_structure": "a calculated one from the Alexandria database"}, "values": {"bulk_modulus_GPa": null, "shear_modulus_GPa": null, "young_modulus_GPa": null, "poisson_ratio": null, "elastically_stable": false, "elastic_constants_GPa": {"C11": 142, "C12": 38.4, "C13": 25.8, "C22": 91.5, "C23": 33.4, "C33": 115, "C44": -1.8, "C55": 38.2, "C66": 46.1}, "density_g_per_cm3": 4.27}, "ground_state": {"method": "r²SCAN", "program": "dft", "energy_above_hull_meV_per_atom": 0, "magnetic_order": "none"}, "notes_on_the_results": {"notes": ["The crystal is mechanically unstable, and has no moduli: the strain ε₄ lowers its energy. That strain's stiffness is so near zero that a small error could reverse this."]}, "run_times": {"this_property": ["r²SCAN relaxation in a fixed cell for the elastic constants, 7 runs (12 atoms, 80 k-points): from 7 s (2 steps) to 18 s (4 steps) on 16 vCPUs (AMD EPYC), summing to 84 s."]}}